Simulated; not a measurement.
{"formula": "Hg3S2I2", "space_group": "Imma", "property": "band gap", "method": {"name": "HSE06, without phonons or spin–orbit coupling, but for the values that name the coupling", "program": "dft", "known_error": "In our tests on 150 semiconductors to which it gave 1 to 4 eV, HSE06 missed the measured gap by 0.3 eV on average, and was up to about 1 eV too narrow in ionic ones."}, "notes": ["The change that spin–orbit coupling makes to the gap is from HSE06 made self-consistent with it.", "HSE06's band edges weren't searched for again with the coupling, so its gap with that may really be narrower.", "In our tests on 16 gaps under 4 eV, HSE06 with the coupling was 0.2 eV narrower than measured on average, and it can be 1 eV narrower in an ionic crystal.", "Coordinates of k are in the reciprocal axes of the conventional cell."], "caution": "The crystal's structure or ground state is in some doubt; see the notes after the results.", "structure": {"cell": {"a": 9.8, "b": 18.814, "c": 9.498}, "sites": [["Hg", "8g", 0.25, 0.1024, 0.25], ["Hg", "8h", 0, 0.1133, 0.5389], ["Hg", "8i", 0.2348, 0.25, 0.9959], ["S", "16j", 0.2451, 0.1221, 0.5039], ["I", "4e", 0, 0.25, 0.2375], ["I", "4e", 0, 0.25, 0.7569], ["I", "8h", 0, -0.0005, 0.2334]], "relaxed_in": "r²SCAN+rVV10", "starting_structure": "a calculated one from the Materials Project"}, "values": {"band_gap_eV": 2.42, "gap_type": "indirect", "valence_top_at": "zone-boundary point k = (0, 1, 0)", "conduction_bottom_at": "Γ", "least_direct_gap_eV": 2.48, "least_direct_gap_at": "Γ", "band_gap_with_spin_orbit_eV": 2.24, "least_direct_gap_with_spin_orbit_eV": 2.29}, "measured": ["The measured optical gap is 2.25 eV, taken as an indirect gap, at 298 K, by diffuse reflectance, taken here to be of the form with space group Imma (He et al.).", "A measured optical gap includes the effect of vibrations, which usually narrow it, by as much as 1 eV in the widest gaps. The exciton's binding lowers it too, and only some calculations include that. It can lie above a calculated one where the gap is indirect or forbidden, or where it is read from a Tauc plot, which depends on the kind of transition that is assumed.", "Measured: band gap 2.25 eV (indirect)."], "ground_state": {"method": "r²SCAN+rVV10", "program": "dft", "energy_above_hull_meV_per_atom": 0, "band_gap_eV": 1.85, "band_gap_with_spin_orbit_eV": 1.68, "magnetic_order": "none"}, "notes_on_the_results": {"notes": ["The remaining notes are on the crystal's structure and ground state.", "The ground state's band edges weren't searched for again with spin–orbit coupling, so its gap with that may be too wide."]}, "run_times": {"this_property": ["HSE06 single point with band energies, 2 runs (28 atoms): 32 s (9 k-points, bands at 1 k-point) and 66 s (16 k-points, bands at 4 k-points) on 32 vCPUs.", "HSE06+SOC single point with band energies (28 atoms, 9 k-points, bands at 1 k-point): 5.2 min on 32 vCPUs (Intel Xeon).", "Together these used 3.6 vCPU-hours."]}}